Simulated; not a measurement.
{"formula": "RbK2Ag3P2", "space_group": "R-3m", "property": "refractive index and optical absorption", "method": {"name": "r²SCAN+rVV10 by independent particles, moved to HSE06's gap, without excitons, local fields, phonons or spin–orbit coupling", "program": "dft", "known_error": "In our tests on 54 crystals with direct gaps over 1.2 eV, it missed the refractive index measured below the gap by 3% on average, while Abbe numbers were about a quarter too high, and absorption near the edge was often only half the measured."}, "notes": ["The onsets share the error of HSE06's gap. In our tests on 80 compounds of Cu or Ag, HSE06 missed the measured gap by 0.35 eV on average, and was usually too narrow.", "Coordinates of k are in the reciprocal axes of the conventional cell.", "The remaining notes are on the crystal's structure and ground state.", "The gap in r²SCAN+rVV10 is typically 20 to 30% too narrow, by our tests."], "caution": "Some of these results are doubtful; see the notes after them.", "structure": {"cell": {"a": 5.901, "c": 20.834}, "sites": [["Rb", "3a", 0, 0, 0], ["K", "6c", 0, 0, 0.4069], ["Ag", "9d", 0.5, 0, 0.5], ["P", "6c", 0, 0, 0.2514]], "relaxed_in": "r²SCAN+rVV10", "starting_structure": "a calculated one, made by putting other elements into a structure from the Materials Project or the Crystallography Open Database and relaxing it with the learned potential PET-OMat"}, "values": {"refractive_index_at_long_wavelengths": 2.71, "electronic_permittivity": 7.32, "refractive_index_at_589_nm": 3.35, "refractive_index_at_589_nm_by_polarisation": {"across c": 3.53, "along c": 2.97}, "birefringence_at_long_wavelengths": 0.167, "birefringence_at_589_nm": 0.563, "abbe_number": null, "onset_of_direct_absorption_at_1_per_μm_eV": 1.72, "onset_above_band_gap_eV": 0.02, "onset_of_direct_absorption_at_10_per_μm_eV": 2.31, "direct_absorption_at_589_nm_per_μm": 5.7, "efficiency_of_an_ideal_solar_cell_0.5_μm_thick_by_direct_absorption_percent": 27.8}, "ground_state": {"method": "r²SCAN+rVV10", "program": "dft", "energy_above_hull_meV_per_atom": 0, "magnetic_order": "none"}, "notes_on_the_results": {"notes": ["Every transition is moved up by 0.38 eV, which makes the least direct gap 1.70 eV, as in HSE06. That is also its band gap.", "The transition across r²SCAN+rVV10's least direct gap, at the zone-boundary point k = (0, 0, 1.5), is allowed: its Kane energy 2|p|²/m is 3.47 eV, as a mean over polarisations (5.2 across c and 0.00 along c). That is summed over the 2 transitions within about 0.03 eV of the lowest.", "Some polarisation reaches 1 per μm at 1.71 eV, and at 2.60 eV all of them do, a spread of 0.89 eV. By axis, it is first reached at 1.71 eV across c and 2.60 eV along c.", "Up to 9 eV, the mean ε₂, smoothed by 0.1 eV, has peaks of 11 at 3.2 eV, 12 at 4.2 eV and 2.7 at 7.6 eV.", "Light of 589 nm lies above the direct gap, so the index there is the real part of a complex one, which we haven't tested and which can change fast with the wavelength. The mean index rises by 0.1878 from 656 to 486 nm, for an Abbe number of 12.5, which doesn't count, since the crystal absorbs at or near those wavelengths.", "Sunlight (AM1.5G) offers 22.5 mA/cm² above the band gap of 1.70 eV, of which a film 500 nm thick on a mirror, with no reflection at its front, absorbs 21.6. With only the radiative loss of a perfect absorber with that gap, a film's efficiency would be 27.8%."]}, "run_times": {"this_property": ["HSE06 single point with band energies (8 atoms, 108 k-points, bands at 2 k-points): 32 s on 16 vCPUs (AMD EPYC).", "r²SCAN+rVV10 single point with independent-particle optics (8 atoms, 108 k-points, 86 bands, k·p interpolation between the k-points): 40 s on 4 vCPUs (Intel Xeon).", "r²SCAN+rVV10 single point with independent-particle optics (8 atoms, 108 k-points, 1 k-point for the optics, 13 empty bands): 22 s on 4 vCPUs (Intel Xeon).", "Together these used 13 vCPU-minutes."]}}